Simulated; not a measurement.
{"formula": "Ag3VSe3S", "space_group": "R3m", "property": "large polarons", "method": {"name": "r²SCAN+rVV10, by Fröhlich's model and Feynman's solution of it, from the band masses, the Born charges and the vibrations at Γ, with the response to a field in r²SCAN", "program": "dft", "known_error": "In our tests on six simple semiconductors and halides, the electrons' coupling lay within 20% of the value that follows from measurements in five (listed by Devreese, arXiv:cond-mat/0004497) and was half of it in CuCl (whose measured phonon we took from memory), and holes, edges of d or f bands and compounds of Pb, Bi or Po weren't tested."}, "notes": ["Spin–orbit coupling is left out. Where an edge is made of the levels of Se, other than s levels, it can change that carrier's mass severalfold, and the other values change with the mass.", "Masses are in electron masses, at the polar phonons' energy from each band edge, and α is the Fröhlich coupling. The model leaves out short-range forces, which can trap a carrier whatever its α.", "Here k is in the reciprocal vectors of the cell that is given.", "The remaining notes are on the crystal's structure and ground state.", "r²SCAN+rVV10 puts Cu's and Ag's filled d levels too high, so such a compound's gap is typically 0.6 to 1.1 eV too narrow, and can close."], "caution": "Some of these results are doubtful; see the notes after them.", "structure": {"cell": {"a": 8.378, "c": 10.852}, "sites": [["Ag", "9b", 0.1674, 0.8326, 0], ["V", "3a", 0, 0, 0.1655], ["Se", "9b", 0.1562, 0.8438, 0.2374], ["S", "3a", 0, 0, 0.9614]], "relaxed_in": "r²SCAN+rVV10", "starting_structure": "a calculated one from the Open Quantum Materials Database"}, "values": {"electron_frohlich_coupling": null, "electron_polaron_binding_meV": null, "electron_polaron_mass_m_e": null, "hole_frohlich_coupling": 0.291, "hole_polaron_binding_meV": 6.5, "hole_polaron_mass_m_e": 0.69, "mean_longitudinal_polar_phonon_meV": 22}, "ground_state": {"method": "r²SCAN+rVV10", "program": "dft", "energy_above_hull_meV_per_atom": 92, "magnetic_order": "none"}, "notes_on_the_results": {"notes": ["ε∞ is 6.09 and ε₀ is 6.65, and 1/ε∞ − 1/ε₀, as a mean over directions, is 0.0139. The longitudinal polar modes that screen most lie between 12 and 50 meV. One mean stands for them only roughly.", "Electrons, at Γ: the conductivity mass is 4.5, and α uses ⟨√m⟩² = 4.6, over 2 bands. Summed over the polar modes, α is 0.77, and with a mean phonon of 22 meV the length √(ħ/2mω) is 6.1 Å. The polaron is bound by 17.3 meV, and its mass is 5.2. None of these numbers for the electrons counts as a value, since in r²SCAN+rVV10 another valley at a point near k = (0.5, 0, 0.5), or a flat stretch of the band, lies within 0.05 eV of their edge, and the model leaves that out.", "Holes, at the zone-boundary point k = (0, 0, 1.5): the conductivity mass is 0.66, and α uses ⟨√m⟩² = 0.66. Summed over the polar modes, α is 0.29, and with a mean phonon of 22 meV the length √(ħ/2mω) is 16.1 Å. The polaron is bound by 6.5 meV, and its mass is 0.69.", "With so narrow a calculated gap, ε∞ and a light band's mass can be far off, and the polarons' values with them."]}, "run_times": {"this_property": ["r²SCAN+rVV10 finite-difference Γ-point phonons with their ground state (8 atoms, 108 k-points): 1.9 min on 16 vCPUs (Intel Xeon).", "r²SCAN DFPT permittivity and Born charges with their ground state (8 atoms, 108 k-points, further k-points of its own for the field's response): 18 s on 16 vCPUs (AMD EPYC).", "r²SCAN+rVV10 single point with band energies, 5 runs (8 atoms, 108 k-points): from 20 s (bands at 20 k-points) to 42 s (bands at 56 k-points) on 4 vCPUs (Intel Xeon), summing to 2.3 min.", "Together these used 44 vCPU-minutes."]}}